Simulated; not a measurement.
{"formula": "Na14Cd2O9", "space_group": "P-3", "property": "refractive index and optical absorption", "method": {"name": "r²SCAN by independent particles, moved to HSE06's gap, without excitons, local fields, phonons or spin–orbit coupling", "program": "dft", "known_error": "In our tests on 54 crystals with direct gaps over 1.2 eV, it missed the refractive index measured below the gap by 3% on average, while Abbe numbers were about a quarter too high, and absorption near the edge was often only half the measured."}, "notes": ["The onsets share the error of HSE06's gap. In our tests on 31 oxides and halides of Zn, Cd, Ga, In, Ge, Sn or Sb, HSE06's gap was nearly always narrower than the measured one, by 0.55 eV on average.", "The remaining notes are on the crystal's structure and ground state.", "The gap of an oxide of Zn, Cd, In or tetravalent Sn in r²SCAN is often half the real one."], "structure": {"cell": {"a": 6.728, "c": 9.374}, "sites": [["Na", "2c", 0, 0, 0.2539], ["Na", "6g", 0.0411, 0.3583, 0.0922], ["Na", "6g", 0.0609, 0.6867, 0.4094], ["Cd", "2d", "1/3", "2/3", 0.7403], ["O", "1a", 0, 0, 0], ["O", "2d", "1/3", "2/3", 0.9753], ["O", "6g", 0.0388, 0.6947, 0.6598]], "relaxed_in": "r²SCAN", "starting_structure": "a calculated one from the Materials Project"}, "values": {"refractive_index_at_long_wavelengths": 1.72, "electronic_permittivity": 2.95, "refractive_index_at_589_nm": 1.8, "birefringence_at_long_wavelengths": 0.001, "birefringence_at_589_nm": 0.001, "abbe_number": 8.8, "onset_of_direct_absorption_at_1_per_μm_eV": 2.89, "onset_above_band_gap_eV": 0.01, "onset_of_direct_absorption_at_10_per_μm_eV": 3.33, "direct_absorption_at_589_nm_per_μm": 0, "efficiency_of_an_ideal_solar_cell_0.5_μm_thick_by_direct_absorption_percent": 5.8}, "ground_state": {"method": "r²SCAN", "program": "dft", "energy_above_hull_meV_per_atom": 2, "magnetic_order": "none"}, "notes_on_the_results": {"notes": ["Every transition is moved up by 0.91 eV, which makes the least direct gap 2.89 eV, as in HSE06. That is also its band gap.", "The transition across r²SCAN's least direct gap, at Γ, is allowed: its Kane energy 2|p|²/m is 3.56 eV, as a mean over polarisations (3.4 across c and 3.9 along c). That is summed over the 3 transitions within about 0.03 eV of the lowest.", "The polarisations' onsets lie close together: their spread, from where one reaches 1 per μm to where all do, is 0.01 eV.", "Up to 10 eV, the mean ε₂, smoothed, has peaks of 1.8 at 5.2 eV and 2.7 at 7.5 eV.", "Sunlight (AM1.5G) offers 2.5 mA/cm² above the band gap of 2.89 eV, of which a film 500 nm thick on a mirror, with no reflection at its front, absorbs 2.5. With only the radiative loss of a perfect absorber with that gap, a film's efficiency would be 5.8%."]}, "run_times": {"this_property": ["HSE06 single point (25 atoms, 24 k-points): 17 s on 16 vCPUs (AMD EPYC).", "r²SCAN single point with independent-particle optics, 2 runs (25 atoms, 48 k-points): 20 s (1 k-point for the optics, 37 empty bands) and 36 min (78 empty bands) on 4 vCPUs (AMD EPYC).", "Together these used 2.5 vCPU-hours."]}}